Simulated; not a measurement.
{"formula": "Ti2TaRh", "space_group": "P4/mmm", "property": "plasma frequency and Fermi velocity", "method": {"name": "r²SCAN", "program": "The DFT code and BoltzTraP2 26.3.1", "known_error": "In our tests on 28 metals, its plasma frequencies missed the measured ones by 13% in the median and were mostly too high, most of all in the magnets Fe and FeSn, at 1.7 and 2.6 times the measured."}, "notes": ["BoltzTraP2 interpolated the bands from 288 irreducible k-points. The sums over the Fermi surface are at 300 K, without spin–orbit coupling. The plasma frequency is Drude's, unscreened. All electrons are taken to have one mean free path λ, which isn't calculated. Correlations that make electrons heavier are left out."], "structure": {"cell": {"a": 3.094, "c": 6.684}, "sites": [["Ti", "2g", 0, 0, 0.2664], ["Ta", "1c", 0.5, 0.5, 0], ["Rh", "1d", 0.5, 0.5, 0.5]], "relaxed_in": "r²SCAN", "starting_structure": "a calculated one from the Alexandria database"}, "values": {"plasma_frequency_eV": 4.58, "rms_fermi_velocity_1e5_m_per_s": 3.87, "resistivity_times_mean_free_path_1e-16_ohm_m2": 9.84, "lowest_plasma_frequency_eV": 2.74, "highest_plasma_frequency_eV": 5.26, "resistivity_times_mean_free_path_along_best_axis_1e-16_ohm_m2": 7.65, "resistivity_times_mean_free_path_along_worst_axis_1e-16_ohm_m2": 23.1}, "ground_state": {"method": "r²SCAN", "program": "dft", "energy_above_hull_meV_per_atom": 43, "magnetic_order": "none"}, "notes_on_the_results": {"notes": ["The plasma frequency is 5.26 eV in the ab plane and 2.74 along c, with a root mean square of 4.58. On their own k-mesh, these sums have 0.86 states per eV and atom at the Fermi level.", "The resistivity times λ is 7.65 × 10⁻¹⁶ Ω m² in the ab plane and 23.1 along c, with a harmonic mean of 9.84."]}, "run_times": {"this_property": ["r²SCAN single point with band energies, 3 runs (4 atoms, 648 k-points): from 8 s (bands at 126 k-points) to 14 s (bands at 320 k-points) on 4 vCPUs (AMD EPYC), summing to 31 s.", "BoltzTraP2, band interpolation and Boltzmann transport, 2 runs (4 atoms, 6 bands): 5 s (126 irreducible k-points) and 6 s (288 irreducible k-points) on 4 vCPUs (Intel Xeon).", "Together these used 2.8 vCPU-minutes."]}}